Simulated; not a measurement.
{"formula": "MnRhPtGa", "space_group": "I-4m2", "property": "orbital make-up of the electronic states", "method": {"name": "r²SCAN, with Löwdin's projections of the states", "program": "our DFT code", "known_error": "In our tests on 61 crystals, our DFT code and VASP agreed within 0.05 eV on a centre and 1 point on a share nine times in ten, but another choice of orbitals often changes a share by 10 to 60% of itself, and typically moves a centre by 0.1 eV, or by 0.3 for an early metal's d and 0.7 for a metal's p."}, "notes": ["Our DFT code projects the states on free atoms' orbitals, made orthogonal by Löwdin's method, and our own script averages over energy, so counts and shares are approximate.", "A shell's centre is the mean energy of the middle 80% of its filled states, over all its element's atoms, and its marks are the means around their 10% and 90% points. Its count includes its share of the bonds, so a formally empty shell has one too.", "Energies are from the Fermi level, and states are counted down to −12 eV, or −17 for Ga 4s and Ga 4p. A shell may have gaps between its marks, so its centre is a mean and needn't be a level. Weight in a distant band can pull a mark far out, and the centre too.", "Densities of states are of both spins, and are converged to about 5%, except beside narrow peaks and in dips. Those at the Fermi level are averaged over about 0.1 eV, so beside a steep edge they take in its tail.", "The rest of the states lies in shells that aren't named, such as most elements' outer s, or in no orbital, as between the atoms. Most metals' empty p shells aren't projected on, so their neighbours' counts and shares take in part of that weight.", "These states are calculated without spin–orbit coupling, which would split Pt 5d.", "The remaining notes are on the crystal's structure and ground state.", "r²SCAN can give a metal moments that are too large, or that the real one lacks, and can choose the wrong order."], "caution": "The crystal's structure or ground state is in some doubt; see the notes after the results.", "values": {"filled_shells": {"Mn 3d": {"electrons_per_atom": 5.5, "centre_eV": -3.29, "lower_mark_eV": -5.3, "upper_mark_eV": -1.3}, "Rh 4d": {"electrons_per_atom": 8.5, "centre_eV": -2.7, "lower_mark_eV": -5.3, "upper_mark_eV": -1.1}, "Pt 5d": {"electrons_per_atom": 9.0, "centre_eV": -4.06, "lower_mark_eV": -5.8, "upper_mark_eV": -1.7}, "Ga 4s": {"electrons_per_atom": 1.2, "centre_eV": -7.68, "lower_mark_eV": -9.6, "upper_mark_eV": -2.3}, "Ga 4p": {"electrons_per_atom": 2.4, "centre_eV": -4.42, "lower_mark_eV": -6.9, "upper_mark_eV": -1.3}}, "states_at_the_fermi_level_per_eV_per_atom": 0.16, "mean_states_per_eV_per_atom_in_ranges_from_the_fermi_level": {"−1.5 to 0 eV": 0.62, "−0.3 to 0 eV": 0.16, "0 to 0.3 eV": 0.18, "0 to 1.5 eV": 0.51}, "shares_at_the_fermi_level_percent": {"Rh 4d": 36, "Ga 4p": 20, "Pt 5d": 18, "Mn 3d": 12, "Ga 4s": 2, "the rest": 11}, "states_at_the_fermi_level_per_eV_per_atom_of_its_element": {"Mn 3d": 0.078, "Rh 4d": 0.23, "Pt 5d": 0.11, "Ga 4s": 0.01, "Ga 4p": 0.13}}, "structure": {"cell": {"a": 4.074, "c": 6.816}, "sites": [["Mn", "2a", 0, 0, 0], ["Rh", "2c", 0, 0.5, 0.25], ["Pt", "2d", 0, 0.5, 0.75], ["Ga", "2b", 0, 0, 0.5]], "relaxed_in": "r²SCAN", "starting_structure": "a calculated one from the Open Quantum Materials Database"}, "ground_state": {"method": "r²SCAN", "program": "our DFT code", "energy_above_hull_meV_per_atom": 32, "magnetic_order": "antiferromagnetic"}, "notes_on_the_results": {"notes": ["Within 1.5 eV of the Fermi level the density of states, per eV and atom and averaged over about 0.1 eV, is highest (1.28) at −1.20 eV. Within 1.5 eV of the Fermi level it is lowest (0.16) at −0.05 eV.", "The remaining notes are on the crystal's structure and ground state.", "The crystal's relaxation began in space group F-43m with 4 atoms in the primitive cell, and didn't keep that symmetry.", "Against the structure on which the magnetic orders were first compared, the lowest one's relaxation strains the crystal by up to 11.1%."]}, "run_times": {"this_property": ["Our DFT code, r²SCAN single point with density of states (8 atoms, 405 k-points, 2,560-point k-mesh for the density of states, spin-polarised): 30 s on 16 vCPUs (AMD EPYC)."]}}